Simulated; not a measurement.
{"formula": "Nb2AlC", "space_group": "P6_3/mmc", "property": "sound speeds, the Debye temperature, and rough estimates of the thermal conductivity", "method": {"name": "Christoffel's equation for sound, starting from the crystal as relaxed in PBE", "program": "dft", "run_in": "PBE", "by_quantity": ["Debye temperature, longitudinal speed of sound, transverse speed of sound: PBE, from the elastic constants"], "in_general": "The elastic constants, from strained cells in the ground state's own method, give the speeds and the Debye temperature. Cahill's model gives the conductivity of a glass, and Slack's formula a rough one for the crystal, with no scattering calculated and the anharmonicity guessed from Poisson's ratio. In our test on 51 measured crystals, with r²SCAN's elastic constants, Slack's was typically off by a factor of 2.6, either way. The ground state's own program gives the stresses. Our own scripts fit the elastic constants to them, and apply the published formulas."}, "structure": {"cell": {"a": 3.119, "c": 13.94}, "sites": [["Nb", "4f", "1/3", "2/3", 0.5888], ["Al", "2c", "1/3", "2/3", 0.25], ["C", "2a", 0, 0, 0]], "relaxed_in": "PBE", "starting_structure": "a calculated one from the Materials Project"}, "values": {"longitudinal_sound_speed_of_a_polycrystal_in_km/s": 7.18, "shear_sound_speed_of_a_polycrystal_in_km/s": 4.26, "Debye_mean_of_the_sound_speeds_in_km/s": 4.71, "highest_sound_speed_in_any_direction_in_km/s": 7.41, "lowest_sound_speed_in_any_direction_in_km/s": 3.82, "acoustic_impedance_of_a_polycrystal_in_MRayl": 45.7, "Debye_temperature_from_the_elastic_constants_in_K": 572, "least_lattice_thermal_conductivity_at_300_K_by_Cahill's_model_in_W/(m_K)": 1.19, "lattice_thermal_conductivity_at_300_K_by_Slack's_formula_in_W/(m_K)": null}, "notes_on_the_results": {"notes": ["Sound, from the elastic constants by the DFT code's PBE: in a polycrystal 7.18 km/s lengthwise and 4.26 in shear, from a bulk modulus of 174 GPa, a shear modulus of 115 GPa and a density of 6.36 g/cm³. Its acoustic impedance is 45.7 MRayl.", "The three waves' speeds in km/s are 7.02, 4.67 and 4.18 along a; 6.77, 4.67 and 4.67 along c. Over all directions they range from 3.82 to 7.41.", "Debye temperature: 572 K, from a mean speed of 4.71 km/s, which is over the single crystal's directions and weights the slowest waves most.", "Cahill's model gives 1.19 W/(m K) at 300 K for the conductivity that its lattice would have as a glass, which is roughly the least that it could have.", "In PBE it is a metal, whose electrons carry and scatter heat, so Slack's estimate is left out."]}, "run_times": {"this_calculation": ["PBE relaxation in a fixed cell for the elastic constants, 4 runs (8 atoms, 2,420 k-points): from 6 s (3 steps) to 54 s (5 steps) on 16 vCPUs, summing to 91 s."]}}